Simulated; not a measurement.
{"formula": "KVF3", "space_group": "Pm-3m", "property": "magnetocrystalline anisotropy and orbital moments", "method": {"name": "r²SCAN with spin–orbit coupling, by second variation with a local stand-in for r²SCAN's exchange–correlation kernel in the spins' response", "program": "dft", "known_error": "We haven't tested its orbital moments against measurements."}, "notes": ["In the calculated order, spins are opposed in all of the V–V pairs at 4.14 Å and in none at 5.85 Å. The real crystal's pattern can be another.", "Spin–orbit coupling is added to the collinear state by second variation. In r²SCAN the spin moments within atomic spheres are V ±2.24 μB. This calculation leaves out the U, so its moments and gap differ from the ground state's. Without spin–orbit coupling, and on a rough k-mesh, the gap is about 2.3 eV.", "The crystal and its order are cubic, so to second order in the coupling no direction is favoured. The fourth-order constant that is left isn't calculated.", "Orbital moments are means over a site's atoms, within atomic spheres, in second variation, and positive where parallel to the atom's spin.", "The finest k-mesh has 64 points, with 87 empty bands and a smearing of 0.05 eV.", "The remaining notes are on the crystal's structure and ground state.", "In our tests on five chlorides and bromides, the gap in r²SCAN with a U was up to 1.5 eV too narrow. We have tested no fluoride, whose gap may be several eV too narrow.", "r²SCAN+U can choose the wrong magnetic order, or give one to a crystal that really has none."], "structure": {"cell": {"a": 4.138}, "sites": [["K", "1a", 0, 0, 0], ["V", "1b", 0.5, 0.5, 0.5], ["F", "3c", 0, 0.5, 0.5]], "relaxed_in": "r²SCAN+U (U = 1 eV on V)", "starting_structure": "a measured one from the Crystallography Open Database"}, "values": {"anisotropy_constant_MJ_per_m3": null, "orbital_moments_μB": {"spins along a": {"V": -0.025}}}, "ground_state": {"method": "r²SCAN+U", "program": "dft", "energy_above_hull_meV_per_atom": 0, "magnetic_order": "antiferromagnetic"}, "run_times": {"this_property": ["r²SCAN single point with force-theorem magnetic anisotropy (10 atoms, 4×4×4 k-mesh, spin-polarised): 15 s on 4 vCPUs (AMD EPYC)."]}}